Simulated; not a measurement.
{"formula": "Au2(SeO3)2(SeO4)", "space_group": "Cmc2_1", "property": "effective masses", "method": {"name": "r²SCAN+rVV10 without spin–orbit coupling or phonons, as the bare bands' conductivity masses, averaged over each edge's carriers at 300 K", "program": "The DFT code and BoltzTraP2 26.3.1"}, "notes": ["The layers lie in the ab plane.", "A carrier's mass is the harmonic mean over directions.", "The distance to the next band is the least at one k-point, among the states within 0.1 eV of the edge.", "Spin–orbit coupling on its heavy atoms can change the masses markedly.", "Coordinates of k are in the reciprocal axes of the conventional cell.", "The remaining notes are on the crystal's structure and ground state.", "In our tests on compounds of Rh, Ir, Pd, Pt or Au with oxygen or a halogen, the gap in r²SCAN+rVV10 was typically 30 to 50% narrower than HSE06's, which may itself be too wide."], "caution": "Some of these results are doubtful; see the notes after them.", "structure": {"cell": {"a": 16.738, "b": 6.293, "c": 8.269}, "sites": [["Au", "8b", 0.1597, 0.0324, 0], ["Se", "4a", 0, 0.1351, 0.6558], ["Se", "8b", 0.1605, 0.4587, 0.3785], ["O", "4a", 0, 0.2349, 0.476], ["O", "4a", 0, 0.2897, 0.8111], ["O", "8b", 0.0793, 0.0362, 0.1783], ["O", "8b", 0.1533, 0.3461, 0.0219], ["O", "8b", 0.1698, 0.2776, 0.535], ["O", "8b", 0.2402, 0.0287, 0.8212]], "relaxed_in": "r²SCAN+rVV10", "starting_structure": "a measured one from the Crystallography Open Database"}, "values": {"electron_mass_mₑ": 0.54, "electron_masses_by_direction_mₑ": {"along b": 0.23, "along a": 1.2, "along c": 2.4}, "electron_mass_within_layers_mₑ": 0.39, "electron_density_of_states_mass_mₑ": 0.83, "effective_density_of_conduction_states_at_300_K_per_cm3": 1.9e+19, "conduction_bottom_at": "Γ", "distance_to_the_next_conduction_band_eV": 0.21, "hole_mass_mₑ": 3.3, "hole_masses_by_direction_mₑ": {"along b": 1.8, "along a": 3.2, "along c": 34}, "hole_mass_within_layers_mₑ": 2.3, "hole_density_of_states_mass_mₑ": 5.1, "effective_density_of_valence_states_at_300_K_per_cm3": 2.9e+20, "valence_top_at": "zone-boundary point k = (1, 0, 0)", "distance_to_the_next_valence_band_eV": 0.0}, "ground_state": {"method": "r²SCAN+rVV10", "program": "dft", "energy_above_hull_meV_per_atom": 8, "magnetic_order": "none"}, "notes_on_the_results": {"notes": ["The gap of these bands, 1.40 eV, is well under HSE06's with spin–orbit coupling, 2.78, so a light band's mass is probably too light."], "on_the_method": {"known_error": "We have no test on bands as narrow as its holes', whose masses depend strongly on the functional, and whose real carriers often hop as small polarons."}}, "run_times": {"this_property": ["r²SCAN+rVV10 single point with band energies, 6 runs (30 atoms, 24 k-points): from 20 s (bands at 28 k-points) to 98 s (bands at 320 k-points) on 16 vCPUs (AMD EPYC), summing to 6.7 min.", "BoltzTraP2, band interpolation and Boltzmann transport (30 atoms, 8 bands, 658 irreducible k-points): 13 s on 4 vCPUs (AMD EPYC).", "Together these used 1.8 vCPU-hours."]}}